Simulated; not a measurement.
{"property": "capture of carriers at a defect's level", "host": "monoclinic HfO₂", "formula": "HfO2", "space_group": "P2_1/c", "defect": "an interstitial Ir", "symbol": "Ir_i", "level": "(+5/+4)", "series": ["Capture at the levels of Ir_i in monoclinic HfO₂", "Capture at the (+5/+4) level of Ir_i in monoclinic HfO₂, alone and with a neighbouring defect", "Capture at the (+5/+4) level of interstitials in monoclinic HfO₂", "Capture at the (+5/+4) level of interstitial Ir, in several hosts"], "method": "Every value is calculated by DFT, and not measured, in our plane-wave PAW DFT code. Each is under its method's name: the screened hybrid HSE06; DD-r²SCAN, which is r²SCAN with a share of 1/ε∞ = 0.22 of unscreened exact exchange; the middle-range hybrid HISS; or plain r²SCAN, whose gap is too narrow. The cell has 144 sites, on r²SCAN's lattice, with one mean-value k-point and smooth cutoffs centred on 510 eV (HSE06 and HISS) and 570 eV (DD-r²SCAN and r²SCAN). Each charge's start came from a search of many sites, shapes and spins in r²SCAN and HSE06. HSE06 relaxed those starts. To find two states that a downhill path joins, one charge's structure is then given the other charge and relaxed. Each method relaxed both states at those spins, and followed each along the line through the minima, with closed shells kept unpolarised. Lower electronic states were searched for at both minima's structures, and not at the other points. The points take a looser SCF tolerance than the default, which moved a test's energy by under 0.2 meV. Where the carrier leaves its orbital on the defect, the difference of the two curves is extended as a straight line. Levels have Kumagai and Oba's correction (Phys. Rev. B 89, 195205), and count from that method's own band edges. The ions beyond the cell are added, as a second vibration that a point charge displaces, to the relaxation energies, Huang–Rhys factors, light, barriers and cross-sections. Cross-sections follow Alkauskas, Yan and Van de Walle (Phys. Rev. B 90, 075202), on each method's anharmonic curves. All take HSE06's electron–phonon coupling with the bands within 26 meV of the edge, uncorrected for the cell's charge, and a point charge's Sommerfeld factor at HSE06's harmonic mean mass. That analysis is by our own code. There is no spin–orbit coupling, dispersion term, vibrational entropy or narrowing of the gap by vibrations.", "lab_check": {"result": "This kind missed most of the marks that were set before it was compared with measurements. Only its levels passed. The figures are HSE06's, mostly for Si, Ge and GaN, and no gate oxide or silicon nitride was checked.", "levels": "Passed in HSE06 and DD-r²SCAN, and missed in the other two. 55 of 57 were found, and missed by 0.13 eV on average (10% of the gap), and by up to 0.67. DD-r²SCAN's missed by 0.13, HISS's by 0.18 and r²SCAN's by 0.28. Differences within a host missed by 0.14 eV, which is 90% of their mean size, though those over 0.2 eV had the right sign in 93% of pairs. The only three in oxides (Ga₂O₃ and ZnO) were all about 0.4 eV too shallow (34 to 71% of their depth). HSE06's gaps of GaN and AlN are 8% too narrow, and the other hybrids' 5 to 16% too wide. Oxides' gaps may be further off.", "relaxation_energies": "Missed. 20 were too large by 0.17 eV on average (53% of the measured mean), as an offset and not a factor, and the other hybrids' were larger still. In GaN about 0.07 eV of that comes from how the measured ones are defined. Changes within a host were good to 28%, and those over 0.1 eV had the right sign in 96% of pairs. Ten phonon energies were 37% too low, largely as they leave out the ions beyond the cell.", "light": "Missed. All 16 energies were too low, by 0.45 eV on average (17%; DD-r²SCAN's missed by 12% and HISS's by 11%) and by up to 1.3 in ZnO, though changes over 0.2 eV within a host all had the right sign. Ten widths in GaN were within 11% on average, but their order was unreliable.", "cross_sections": "Missed badly. 30 of 44 got a value. The 16 that release under three times their relaxation energy were off by a median factor of 10, and by up to 10⁵. The other 14 were off by a median factor of about 6,000, and by up to 10¹⁰ or more, nearly all too low, as were all 7 at attractive centres.", "barriers": "Missed. The cross-sections' own had a value for only 11, which missed by 0.02 eV on average, or as much as their size. Of the 16 classical barriers on the curves, 8 were under 0.1 eV, and the rest were 0.12 to 2.3 eV. So a high barrier or a small cross-section here doesn't show that the real capture is slow."}, "known_error": "A random sample, of 69 levels of 25 defects, was repeated in HSE06 in a cell about twice as large, at one k-point. In gaps over 2 eV the levels moved by 0.3% of the gap on average, the relaxation energies by 1.5% of their mean and the barriers by 5% of theirs. In narrower gaps those were 1.3%, 7% and 27%, the last mostly in a few cases. Cross-sections typically moved under twofold, but at worst by over 10⁵ (in Ge). By the later, fuller set of those repeats, about one in nine distances between the minima, and one in seven Huang–Rhys factors, moved by 10% or more. Searching 26 crossings in all coordinates changed their barriers by about 20% of their mean, and lowered 5 by over 0.1 eV. In a small cell, VASP's HSE06 repeated 172 sums of the two relaxation energies to 0.3% of their mean in the wider gaps, and to 0.5% in the narrower. In one more it ended in another electronic state, and was 55% higher. A barrier that rests on an extended curve is rough. Searching 47 defects again, with three times the random moves, found a state that was over 0.1 eV lower at 5 of their 154 stable charges (3%), all in oxides.", "definitions": "Q is the mass-weighted distance along the straight line from the higher charge's minimum (x = 0) to the lower's (x = 1). A charge's relaxation energy is its energy at the other's structure above its own minimum. Its phonon energy is from the cell's curvature along Q about that minimum, and its Huang–Rhys factor counts the phonons in its relaxation. A barrier on the curves is the least classical energy at which the two states meet, with the carrier at its band's edge. Tunnelling or a crossing off the line can make a real activation energy far lower, and a repulsive centre's field adds to it. Marcus's is (released − λ)²/4λ, for the mean relaxation energy λ, where the two are within twofold. A capture is inverted if it releases more than the final charge's relaxation energy. Light's energies are vertical ones, between the level and that band's edge. They're given where they lie in the gap and both charges keep the carrier on the defect, and don't show that it glows. A width is at half height, for a Gaussian. It takes one vibration along the line for all those in the cell, and so is narrower than they would give wherever soft and stiff ones both take part. A cross-section is for direct capture by many phonons alone, into one final structure, and is the coefficient over √(3kT/m), with the density-of-states mass. It leaves out capture through excited or hydrogen-like states, other vibrations, Auger capture and light, so a real one can be far larger. The carrier is taken to be in its band, though many oxides trap holes by themselves. A host's atom between the sites, with an empty site beside it, has sometimes just swung aside by about 1 Å, with its bonds whole. A small v is a vacancy.", "notes_with_values_in_HSE06_unless_they_name_another_method": ["In this host HSE06 traps a hole with no defect, about 0.11 eV from its band's edge. So a defect binds one only by as much as its level is deeper than that.", "Some of these results are doubtful; see the notes after them."], "band_gap_eV": {"HSE06": 5.72, "DD-r²SCAN": 6.58, "HISS": 6.58, "r²SCAN": 4.59}, "level_above_valence_band_eV": {"HSE06": 0.02, "DD-r²SCAN": 0.4, "HISS": 0.31, "r²SCAN": -0.45}, "distance_between_the_minima_u½Å": {"HSE06": 2.35, "DD-r²SCAN": 2.36, "HISS": 2.36, "r²SCAN": 2.22}, "longest_move_of_an_atom_Å": {"HSE06": 0.13, "DD-r²SCAN": 0.13, "HISS": 0.13, "r²SCAN": 0.13}, "part_of_each_relaxation_energy_from_ions_beyond_the_cell_eV": 0.28, "states": [{"charge": 5, "net_spin_μB": 2, "structure_in_HSE06": "One Ir lies between the sites, with 6 O at 1.87 to 2.05 Å and 2 Hf at 2.69 Å. Of the host's other atoms, these have drawn apart: Hf–O from 2.16 to 2.90 Å and Hf–O from 2.16 to 2.90 Å.", "relaxation_is_a_rough_one_from_an_extended_curve_in": "r²SCAN", "relaxation_energy_eV": {"HSE06": 0.86, "DD-r²SCAN": 0.9, "HISS": 0.96, "r²SCAN": 0.65}, "phonon_energy_meV": {"HSE06": 30, "DD-r²SCAN": 31, "HISS": 33, "r²SCAN": 28}, "Huang_Rhys_factor": {"HSE06": 22.0, "DD-r²SCAN": 23.0, "HISS": 24.0, "r²SCAN": 17.0}}, {"charge": 4, "net_spin_μB": 1, "structure_in_HSE06": "One Ir lies between the sites, with 6 O at 1.95 to 2.09 Å and 2 Hf at 2.63 Å. Of the host's other atoms, these have drawn apart: Hf–O from 2.16 to 2.84 Å and Hf–O from 2.16 to 2.84 Å.", "relaxation_energy_eV": {"HSE06": 0.93, "DD-r²SCAN": 0.97, "HISS": 1.02, "r²SCAN": 0.81}, "phonon_energy_meV": {"HSE06": 31, "DD-r²SCAN": 32, "HISS": 33, "r²SCAN": 30}, "Huang_Rhys_factor": {"HSE06": 24.0, "DD-r²SCAN": 25.0, "HISS": 25.0, "r²SCAN": 21.0}}], "electron_capture": {"reaction": "Ir_i(+5) + e⁻ → Ir_i(+4)", "centre": "attractive", "energy_released_eV": {"HSE06": 5.7, "DD-r²SCAN": 6.18, "HISS": 6.27, "r²SCAN": 5.03}, "barrier_rests_on_an_extended_curve_in": "HSE06, DD-r²SCAN, HISS and r²SCAN", "barrier_on_the_curves_eV": {"HSE06": "over 2.5", "DD-r²SCAN": "over 2.5", "HISS": "over 2.5", "r²SCAN": "over 2.5"}, "Marcus's_barrier_eV": {"HSE06": "over 2.5", "DD-r²SCAN": "over 2.5", "HISS": "over 2.5", "r²SCAN": "over 2.5"}, "emitted_light_eV": {"HSE06": 4.77, "DD-r²SCAN": 5.21, "HISS": 5.25, "r²SCAN": 4.22}, "its_width_at_0_K_eV": {"HSE06": 0.49, "DD-r²SCAN": 0.5, "HISS": 0.52, "r²SCAN": 0.47}, "doubts_on_the_cross_section": "In HSE06 the capture releases over three times its relaxation energy, where one vibration gives far too little, and other routes usually take over. The coupling along the line is very weak, as it is where symmetry forbids it, so other vibrations, or a band just past the edge, may carry the capture. An attractive centre often captures much faster through its hydrogen-like states.", "direct_multiphonon_cross_section_at_300_K_cm²": {"HSE06": "under 1e-24", "DD-r²SCAN": "under 1e-24", "HISS": "under 1e-24", "r²SCAN": "under 1e-24"}, "in_HSE06": {"coupling_eV_per_u½Å": 0.0001, "coupling_taken_at": "Ir_i(+4)", "Sommerfeld_factor_at_300_K": 52.0}}, "hole_capture": {"reaction": "Ir_i(+4) + h⁺ → Ir_i(+5)", "centre": "repulsive", "energy_released_eV": {"HSE06": 0.02, "DD-r²SCAN": 0.4, "HISS": 0.31, "r²SCAN": -0.45}, "barrier_on_the_curves_eV": {"DD-r²SCAN": 0.07}, "Marcus's_barrier_eV": {"HSE06": 0.21, "DD-r²SCAN": 0.08, "HISS": 0.12, "r²SCAN": 0.48}, "absorbed_light_that_frees_the_carrier_eV": {"HSE06": 0.95, "DD-r²SCAN": 1.37, "HISS": 1.33, "r²SCAN": 0.36}, "doubts_on_the_cross_section": "The coupling along the line is very weak, as it is where symmetry forbids it, so other vibrations, or a band just past the edge, may carry the capture. A point charge overstates the repulsion of so heavy or weakly screened a carrier.", "direct_multiphonon_cross_section_at_300_K_cm²": {"HSE06": "under 1e-24", "DD-r²SCAN": "under 1e-24", "HISS": "under 1e-24", "r²SCAN": "under 1e-24"}, "in_HSE06": {"coupling_eV_per_u½Å": 0.0003, "coupling_taken_at": "Ir_i(+4)", "Sommerfeld_factor_at_300_K": 8.4e-10}}, "agreement_between_methods": {"the_level_lies": {"in the gap's lower half": "HSE06, DD-r²SCAN and HISS", "outside the gap": "r²SCAN"}, "the_lower_barrier_on_the_curves_is": {"the hole's": "HSE06, DD-r²SCAN, HISS and r²SCAN"}, "the_electron's_capture_is": {"inverted": "HSE06, DD-r²SCAN, HISS and r²SCAN"}, "the_hole's_capture_is": {"not inverted": "HSE06, DD-r²SCAN, HISS and r²SCAN"}, "range_of_λ_among_the_hybrids_as_percent_of_its_mean": 10}, "atoms_in_HSE06": {"orbital_that_takes_the_carrier": "By Löwdin's projections at x = 0.5 and one k-point, which can make like atoms differ, it has 48% on Ir1 (mostly d), 14% on O2 (mostly p) and 14% on O1 (mostly p), and 1% on the half of the atoms that is furthest from the defect.", "bonds_and_near_distances_that_change_most_Å_from_+5_to_+4": ["Hf2–O2 2.402 → 2.256", "O1–Hf1 2.401 → 2.256", "O2–Ir1 1.868 → 1.945", "O1–Ir1 1.868 → 1.945", "Hf4–O5 2.903 → 2.844", "Hf3–O6 2.903 → 2.845"], "columns": "atom | place at x = 0, in Å from the defect's middle | move to x = 1, in Å | moments at x = 0 and 1, in μB | Bader charges likewise", "nearest_atoms": ["Ir1 | 0.00 0.00 0.00 | 0.00 0.00 0.00 | 1.06 0.62 | 1.93 1.64", "O1 | 0.12 -0.79 1.69 | -0.10 -0.04 0.07 | 0.27 0.09 | -1.12 -1.21", "O2 | -0.12 0.79 -1.69 | 0.10 0.04 -0.07 | 0.27 0.09 | -1.12 -1.21", "O3 | 0.55 -1.67 -0.86 | -0.01 -0.02 0.00 | 0.08 0.06 | -1.20 -1.22", "O4 | -0.55 1.67 0.86 | 0.01 0.02 0.00 | 0.08 0.06 | -1.20 -1.22", "O5 | -1.81 -0.95 -0.01 | -0.03 -0.04 0.00 | 0.02 0.01 | -1.24 -1.26", "O6 | 1.81 0.95 0.01 | 0.03 0.04 0.00 | 0.02 0.01 | -1.24 -1.26", "Hf1 | -2.01 0.31 1.75 | 0.07 -0.04 0.00 | 0.01 0.00 | 2.70 2.70", "Hf2 | 2.01 -0.31 -1.75 | -0.07 0.04 0.00 | 0.01 0.00 | 2.70 2.70", "Hf3 | 4.01 2.46 -1.15 | -0.01 -0.01 0.00 | 0.00 0.00 | 2.76 2.76", "Hf4 | -4.01 -2.46 1.15 | 0.01 0.01 0.00 | 0.00 0.00 | 2.76 2.76"]}, "curves_in_HSE06": {"columns": "x | Q in u½Å | the cell's energy in eV above its own minimum, of Ir_i(+5) | of Ir_i(+4). Brackets mark a point that the curve leaves out, as one charge's electrons are changing their state there or before it, and a dash one that wasn't obtained.", "points": ["-2.04 | -4.80 | 2.602 | –", "-1.51 | -3.54 | 1.403 | (3.911)", "-0.99 | -2.33 | 0.604 | 2.503", "-0.49 | -1.15 | 0.144 | 1.411", "0.00 | 0.00 | 0.000 | 0.644", "0.25 | 0.59 | 0.037 | 0.364", "0.50 | 1.17 | 0.147 | 0.162", "0.75 | 1.76 | 0.327 | 0.041", "1.00 | 2.35 | 0.573 | 0.000", "1.46 | 3.44 | (0.894) | 0.142", "1.95 | 4.59 | – | 0.603", "2.45 | 5.75 | – | 1.401", "2.97 | 6.98 | – | 2.475"]}, "host_crystal": {"primitive_cell_Å": ["5.1136 0.0000 -0.0068", "0.0000 5.1816 0.0000", "-0.8647 0.0000 5.2237"], "supercell_matrix": [[-1, 2, -1], [1, 2, 1], [2, -1, -1]], "nearest_image_Å": 12.4, "means_over_directions_in_r²SCAN": {"optical_permittivity": 4.55, "static_permittivity": 17.6, "mean_longitudinal_optical_phonon_meV": 83}, "masses_of_one_band_and_valley_in_HSE06": {"electron": {"density_of_states": 1.6, "harmonic_mean": 1.3}, "hole": {"density_of_states": 3.1, "harmonic_mean": 2.7}}}, "notes_on_the_results": {"notes_with_values_in_HSE06_unless_they_name_another_method": ["In HSE06, DD-r²SCAN, HISS and r²SCAN the charge correction of Ir_i(+5) is large or fits poorly, so the level is less sure.", "In HSE06, DD-r²SCAN, HISS and r²SCAN the charge correction of Ir_i(+4) is large or fits poorly, so the level is less sure.", "In r²SCAN the level lies outside the gap, so one of the two charges would give up its carrier to a band.", "With no defect, this host traps two holes in HSE06 as an O–O bond, and this level is little deeper than that, if at all. "]}, "run_times": ["HSE06 relaxation and search for lower electronic states in our DFT code, 3 runs (145 atoms): 53 to 59 s each on one H200.", "HSE06 in our DFT code: both charges' relaxations, the points of both curves, and the searches for lower electronic states (145 atoms): 363 s on one H200.", "HSE06 relaxation of the perfect supercell, and band edges in the primitive cell, in our DFT code (144 atoms): 19 s on one H200.", "HSE06 electron–phonon couplings with the band edges in our DFT code (145 atoms): 212 s on one H200.", "DD-r²SCAN in our DFT code: both charges' relaxations, the points of both curves, and the searches for lower electronic states (145 atoms): 478 s on one H200.", "DD-r²SCAN relaxation of the perfect supercell, and band edges in the primitive cell, in our DFT code (144 atoms): 26 s on one H200.", "HISS in our DFT code: both charges' relaxations, the points of both curves, and the searches for lower electronic states (145 atoms): 461 s on one H200.", "HISS relaxation of the perfect supercell, and band edges in the primitive cell, in our DFT code (144 atoms): 49 s on one H200.", "r²SCAN in our DFT code: both charges' relaxations, the points of both curves, and the searches for lower electronic states (145 atoms): 1,788 s on 32 vCPUs (Intel Xeon).", "r²SCAN relaxation of the perfect supercell, and band edges in the primitive cell, in our DFT code (144 atoms): 21 s on 32 vCPUs (AMD EPYC)."]}